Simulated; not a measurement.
{"formula": "Hf3Se2", "space_group": "I4/mmm", "property": "phonon-limited electrical resistivity", "method": {"name": "Harmonic phonons and their coupling to the electrons by linear response in r²SCAN, without spin–orbit coupling, and then the Boltzmann equation, whose result our own script scales to the converged plasma energy", "program": "dft", "known_error": "In our tests it gave 0.35 to 1.6 times the measured resistivities of 37 compounds, and typically 0.85 times."}, "notes": ["The mesh of phonons stands for a supercell 15 Å wide. The electrons' smearing of 0.4 eV, with which the phonons were calculated, can hide a weak charge-density wave. For the sums over the Fermi surface, the phonons and their coupling were interpolated onto a much denser mesh.", "The resistivity that is given without an axis is the inverse of the conductivity's mean over directions, the mean free path is a mean too, and the plasma energy a root mean square.", "In our tests on 20 superconductors, λ in r²SCAN was typically 1.5 times the value inferred from experiment."], "caution": "Some of these results are doubtful; see the notes after them.", "values": {"resistivity_300K_microohm_cm": 28, "resistivity_by_axis_300K_microohm_cm": {"a": 20, "c": 280}, "resistivity_rise_300K_percent_per_K": 0.35, "resistivity_77K_microohm_cm": 5.6, "resistivity_of_8nm_wire_along_best_of_three_axes_300K_microohm_cm": 39, "current_weighted_mean_free_path_300K_nm": 9.8, "drude_lifetime_300K_fs": 14, "electronic_thermal_conductivity_by_wiedemann_franz_300K_W_per_m_K": 26, "plasma_energy_eV": 3.5, "plasma_energy_by_axis_eV": {"a": 4.3, "c": 1.1}, "root_mean_square_fermi_speed_1e6_m_per_s": 0.6, "states_of_both_spins_at_fermi_level_per_eV_per_atom": 0.29, "electron_phonon_coupling_lambda": 0.28, "transport_electron_phonon_coupling": 0.33, "phonon_energy_below_which_half_of_the_transport_coupling_lies_meV": 10, "phonon_energy_below_which_half_of_the_resistivity_at_77K_lies_meV": 9.7}, "structure": {"cell": {"a": 3.542, "c": 16.819}, "sites": [["Hf", "2a", 0, 0, 0], ["Hf", "4e", 0, 0, 0.393], ["Se", "4e", 0, 0, 0.1692]], "relaxed_in": "r²SCAN+rVV10", "starting_structure": "a calculated one from the Alexandria database"}, "ground_state": {"method": "r²SCAN+rVV10", "program": "dft", "energy_above_hull_meV_per_atom": 39, "magnetic_order": "none"}, "notes_on_the_results": {"notes": ["The values aren't for the structure given, but for the one to which it relaxes again in r²SCAN without dispersion forces, where its volume is 3.9% larger and its cell's proportions change by 3%.", "In μΩ cm, the resistivity is 1207 times the transport coupling, λ_tr, over the square of the plasma energy in eV, times 0.98 for how fully 300 K excites the phonons, and times 0.91 for the rest: the current favours the states that scatter least, and the bands change within kT of the Fermi level. The rise with temperature and the value at 77 K are by Ziman's formula, which at 77 K lay 10 to 80% above the full Boltzmann equation in our tests.", "The wire is a square one along a, the best of three directions at right angles, whose walls scatter every electron diffusely. Wires in other directions may differ: in our two tests on cubic metals, they gave up to 7% more in NiAl, and about twice as much in ReO₃.", "The mean free path isn't scaled to the converged plasma energy, and its convergence with the mesh for the Fermi surface wasn't checked. With an eighth of the points on the mesh for the Fermi surface, the resistivity comes out within 1%, and the wire's differs by under 1%. The full mesh's density of states is within 3% of the converged one. The phonons' own mesh wasn't refined. The phonons were calculated directly at none of the wavevectors that would double the primitive cell, so an instability there could be missed."]}, "run_times": {"this_property": ["r²SCAN single point (5 atoms, 100 k-points): 4 s on 4 vCPUs (AMD EPYC).", "r²SCAN relaxation, 2 runs (5 atoms): 15 s (800 k-points, 4 steps) and 19 s (512 k-points, 7 steps) on 4 vCPUs (AMD EPYC).", "r²SCAN DFPT electron–phonon coupling with its ground state, Boltzmann resistivity and Eliashberg equations (5 atoms, 200 k-points, 25-point q-mesh, 5,400-point fine k- and q-mesh): 7.8 min on 60 vCPUs (AMD EPYC).", "Together these used 7.8 vCPU-hours."]}}